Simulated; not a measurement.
{"formula": "La2Rh5Zn2Sn", "space_group": "P4/mbm", "property": "Mössbauer parameters", "of": {"nucleus": "119Sn"}, "method": {"name": "r²SCAN", "program": "dft", "known_error": "In our tests its isomer shifts missed 27 measured ones by 0.12 mm/s on average, and its splittings were typically a quarter off, and too large for tin(II)."}, "notes": ["The parameters are for atoms at rest. Velocities are for the γ ray of 23.87 keV. The splitting has the sign of eQVzz, for the excited level's tabulated quadrupole moment Q of −132 mb (Stone, IAEA, INDC(NDS)-0833, 2021).", "The isomer shift is against CaSnO₃ or SnO₂, from the density at the nucleus by a straight line that is fitted to the measured shifts of 27 sites. How well it ranks similar crystals hasn't been tested.", "Spin–orbit coupling is left out, which can move the gradients at and beside Sn. In our tests it moved some heavy elements' by next to nothing, and Bi's in Bi₂Se₃ by over half."], "values": {"sites": {"Sn": {"isomer_shift_mm_per_s": 1.5, "quadrupole_splitting_mm_per_s": -0.37, "Vzz_1e21_V_per_m2": 4.42, "asymmetry": 0, "Vzz_axis": "along c"}}}, "structure": {"cell": {"a": 9.846, "c": 3.663}, "sites": [["La", "4g", 0.1758, 0.6758, 0], ["Rh", "2c", 0, 0.5, 0.5], ["Rh", "8j", 0.0664, 0.2078, 0.5], ["Zn", "4g", 0.3782, 0.8782, 0], ["Sn", "2a", 0, 0, 0]], "relaxed_in": "r²SCAN", "starting_structure": "a calculated one from the Alexandria database"}, "ground_state": {"method": "r²SCAN", "program": "dft", "energy_above_hull_meV_per_atom": 40, "magnetic_order": "none"}, "notes_on_the_results": {"notes": ["By Löwdin's projections, Sn's valence shell holds 1.35 s and 2.78 p electrons, of which the p orbital along the axis of Vzz holds 0.87 electrons, and the two across it 0.95 each on average. These counts move charge from anions to cations, so they compare only between sites with like neighbours, and to about 0.03 electron. In our tests an imbalance of under 0.2 electron followed the gradient poorly. In a few test crystals an s electron was worth about +3.6 mm/s of shift, and a p electron −0.4."]}, "run_times": {"this_property": ["r²SCAN single point with electric field gradients, 2 runs (20 atoms): 24 s (252 k-points) and 25 s (550 k-points) on 16 vCPUs (Intel Xeon).", "r²SCAN single point (20 atoms, 252 k-points): 22 s on 16 vCPUs (Intel Xeon).", "Together these used 19 vCPU-minutes."]}}